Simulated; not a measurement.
{"formula": "NbMoCo6", "space_group": "P-6m2", "property": "electric field gradients and quadrupole couplings", "method": {"name": "r²SCAN", "program": "dft", "known_error": "In our tests on 74 crystals, none a known magnet or with a U, 83 quadrupole couplings lay typically 10% from the measured ones, but small ones can be far off, and in four salts with nearly degenerate d orbitals Fe's Mössbauer splittings were mostly 1.6 to 3 times too large."}, "notes": ["The gradients are for atoms at rest. Vzz is the tensor's principal value of largest size. A coupling is the size of eQVzz/h, for the isotope's tabulated quadrupole moment Q (Stone, IAEA, INDC(NDS)-0833, 2021). A site's number counts its element's sites in the structure's order.", "The gradients are those of the magnetic state, whose order, uneven filling of the orbitals or slight distortion can give a site a gradient or an asymmetry that the structure's symmetry forbids. Where it makes a site's atoms differ, the largest is given. An NQR line leaves out the hyperfine field of that order, which would split it.", "The remaining notes are on the crystal's structure and ground state.", "r²SCAN puts the magnetic metals Cr, Fe and Co too low in energy beside many of their compounds, so one that has been made can seem unstable, most of all where that element is among its competing phases.", "r²SCAN can give a metal moments that are too large, or that the real one lacks, and can choose the wrong order."], "caution": "Some of these results are doubtful; see the notes after them.", "values": {"sites": {"Nb": {"Vzz_1e21_V_per_m2": -2.0, "asymmetry": 0.0, "Vzz_axis": "along c", "isotope": "93Nb", "quadrupole_coupling_size_MHz": 15.5, "highest_NQR_line_MHz": 2.58}, "Mo": {"Vzz_1e21_V_per_m2": -2.15, "asymmetry": 0.0, "isotope": "95Mo", "quadrupole_coupling_size_MHz": 1.14, "highest_NQR_line_MHz": 0.342}, "Co1": {"Vzz_1e21_V_per_m2": -1.42, "asymmetry": 0.5, "isotope": "59Co", "quadrupole_coupling_size_MHz": 14.4, "highest_NQR_line_MHz": 3.01}, "Co2": {"Vzz_1e21_V_per_m2": 2.87, "asymmetry": 0.81, "isotope": "59Co", "quadrupole_coupling_size_MHz": 29.2, "highest_NQR_line_MHz": 5.81}}}, "structure": {"cell": {"a": 5.095, "c": 4.101}, "sites": [["Nb", "1a", 0, 0, 0], ["Mo", "1d", "1/3", "2/3", 0.5], ["Co", "3j", 0.5044, 0.4956, 0], ["Co", "3k", 0.8254, 0.1746, 0.5]], "relaxed_in": "r²SCAN", "starting_structure": "a guess, made by putting other elements into a known structure and scaling its cell"}, "ground_state": {"method": "r²SCAN", "program": "dft", "energy_above_hull_meV_per_atom": 87, "magnetic_order": "ferromagnetic", "kind_of_order_is_decided_in_this_method": false}, "notes_on_the_results": {"notes": ["By Löwdin's projections, Nb's d orbitals hold 4.48 electrons, and dxy + dx²−y² − (dxz + dyz)/2 − dz² is −0.03, with z along the axis of Vzz. These counts move charge from anions to cations, so they compare only between sites with like neighbours, and to about 0.03 electron. A positive imbalance makes Vzz more positive, but uneven p orbitals, which aren't counted, often outweigh it.", "At Mo, Co1 and Co2, a coarser mesh of k-points may change the gradient by up to a quarter, or by 0.04 × 10²¹ V/m² where it is small.", "Where the asymmetry is near 1, Vzz's sign and axis say little.", "The remaining notes are on the crystal's structure and ground state.", "The magnetic order is undecided, since the lowest states are too close to rank with confidence."]}, "run_times": {"this_property": ["r²SCAN single point with electric field gradients, 2 runs (8 atoms, spin-polarised): 84 s (2,704 k-points) and 2.0 min (5,120 k-points) on 16 vCPUs (AMD EPYC).", "r²SCAN single point (8 atoms, 1,200 k-points, spin-polarised): 2.5 min on 4 vCPUs (AMD EPYC).", "Together these used 65 vCPU-minutes."]}}